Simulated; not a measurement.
{"formula": "LaCu4Ga8", "space_group": "I4/mmm", "property": "electric field gradients and quadrupole couplings", "method": {"name": "r²SCAN", "program": "dft", "known_error": "In our tests on 74 crystals, 83 quadrupole couplings of various elements lay typically 10% from the measured ones, and within 25% four times in five, though small ones can be far off."}, "notes": ["The gradients are for atoms at rest. Vzz is the tensor's principal value of largest size. A coupling is the size of eQVzz/h, for the isotope's tabulated quadrupole moment Q (Stone, IAEA, INDC(NDS)-0833, 2021). A site's number counts its element's sites in the structure's order."], "caution": "Some of these results are doubtful; see the notes after them.", "structure": {"cell": {"a": 8.852, "c": 5.23}, "sites": [["La", "2a", 0, 0, 0], ["Cu", "8f", 0.25, 0.25, 0.25], ["Ga", "8i", 0.3492, 0, 0], ["Ga", "8j", 0.2774, 0.5, 0]], "relaxed_in": "r²SCAN", "starting_structure": "a calculated one, made by putting other elements into a structure from the Materials Project or the Crystallography Open Database and relaxing it with the learned potential PET-OMat"}, "values": {"sites": {"La": {"Vzz_1e21_V_per_m2": 3.01, "asymmetry": 0.0, "isotope": "139La", "quadrupole_coupling_size_MHz": 15.0, "highest_NQR_line_MHz": 3.21}, "Cu": {"Vzz_1e21_V_per_m2": -1.79, "asymmetry": 0.57, "Vzz_axis": "at 82° to its shortest bond (to Ga)", "isotope": "63Cu", "quadrupole_coupling_size_MHz": 9.5, "highest_NQR_line_MHz": 5.0}, "Ga1": {"Vzz_1e21_V_per_m2": 5.34, "asymmetry": 0.3, "isotope": "69Ga", "quadrupole_coupling_size_MHz": 22.1, "highest_NQR_line_MHz": 11.2}, "Ga2": {"Vzz_1e21_V_per_m2": 4.73, "asymmetry": 0.15, "isotope": "69Ga", "quadrupole_coupling_size_MHz": 19.5, "highest_NQR_line_MHz": 9.81}}}, "ground_state": {"method": "r²SCAN", "program": "dft", "energy_above_hull_meV_per_atom": 77, "magnetic_order": "none"}, "notes_on_the_results": {"notes": ["At Cu, a coarser mesh of k-points changes the gradient by 10%.", "By Löwdin's projections, Cu's d orbitals hold 9.71 electrons, and dxy + dx²−y² − (dxz + dyz)/2 − dz² is −0.03, with z along the axis of Vzz. These counts move charge from anions to cations, so they compare only between sites with like neighbours, and to about 0.03 electron. A positive imbalance makes Vzz more positive, but uneven p orbitals, which aren't counted, often outweigh it.", "At La, Ga1 and Ga2, a coarser mesh of k-points may change the gradient by up to a quarter, or by 0.04 × 10²¹ V/m² where it is small."]}, "run_times": {"this_property": ["r²SCAN single point with electric field gradients (13 atoms, 1,215 k-points): 19 s on 16 vCPUs (AMD EPYC).", "r²SCAN single point with electric field gradients (13 atoms, 500 k-points): 29 s on 4 vCPUs (AMD EPYC).", "r²SCAN single point (13 atoms, 500 k-points): 40 s on 4 vCPUs (AMD EPYC).", "Together these used 9.7 vCPU-minutes."]}}